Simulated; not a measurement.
{"formula": "Na3Bi", "space_group": "P-3c1", "property": "electric field gradients and quadrupole couplings", "method": {"name": "r²SCAN+rVV10", "program": "dft", "known_error": "In our tests on 74 crystals, 83 quadrupole couplings of various elements lay typically 10% from the measured ones, and within 25% four times in five, though small ones can be far off."}, "notes": ["The gradients are for atoms at rest. Vzz is the tensor's principal value of largest size. A coupling is the size of eQVzz/h, for the isotope's tabulated quadrupole moment Q (Stone, IAEA, INDC(NDS)-0833, 2021, and for Bi arXiv:2503.19488). A site's number counts its element's sites in the structure's order. The gradients are calculated with harder PAW data than usual, which can change the gradients at elements other than Bi by about a tenth.", "Spin–orbit coupling is left out, which can move the gradients at and beside Bi. In our tests it moved some heavy elements' by next to nothing, and Bi's in Bi₂Se₃ by over half.", "The remaining notes are on the crystal's structure and ground state.", "Without spin–orbit coupling, the gap in r²SCAN+rVV10 of a compound of Pb, Bi or Po can be far wider than the real one, as it is in PbTe and Bi₂Te₃.", "With spin–orbit coupling a gap in r²SCAN+rVV10 is usually too narrow, so it needn't be nearer the real one than the gap without."], "values": {"sites": {"Na1": {"Vzz_1e21_V_per_m2": 1.78, "asymmetry": 0.0, "isotope": "23Na", "quadrupole_coupling_size_MHz": 4.46, "highest_NQR_line_MHz": 2.23}, "Na2": {"Vzz_1e21_V_per_m2": 1.76, "asymmetry": 0.0, "isotope": "23Na", "quadrupole_coupling_size_MHz": 4.43, "highest_NQR_line_MHz": 2.22}, "Na3": {"Vzz_1e21_V_per_m2": -0.63, "asymmetry": 0.76, "isotope": "23Na", "quadrupole_coupling_size_MHz": 1.6, "highest_NQR_line_MHz": 0.872}, "Bi": {"Vzz_1e21_V_per_m2": 6.29, "asymmetry": 0.11, "Vzz_axis": "towards a neighbouring Na", "isotope": "209Bi", "quadrupole_coupling_size_MHz": 64.2, "highest_NQR_line_MHz": 10.7}}}, "structure": {"cell": {"a": 9.35, "c": 9.584}, "sites": [["Na", "2a", 0, 0, 0.25], ["Na", "4d", "1/3", "2/3", 0.2169], ["Na", "12g", 0.0239, 0.3467, 0.4166], ["Bi", "6f", 0.6651, 0, 0.25]], "relaxed_in": "r²SCAN+rVV10", "starting_structure": "a calculated one from the Materials Cloud three-dimensional crystals database, as copied in the data set Massive Atomic Diversity"}, "ground_state": {"method": "r²SCAN+rVV10", "program": "dft", "energy_above_hull_meV_per_atom": 0, "magnetic_order": "none"}, "notes_on_the_results": {"notes": ["Among the atoms of Bi, Vzz lies along 3 different directions.", "By Löwdin's projections, Bi's p orbital along the axis of Vzz holds 1.56 electrons, and the two across it 1.58 each on average. These counts move charge from anions to cations, so they compare only between sites with like neighbours, and to about 0.03 electron. In our tests an imbalance of under 0.2 electron followed the gradient poorly."]}, "run_times": {"this_property": ["r²SCAN+rVV10 single point with electric field gradients (24 atoms, 4×4×4 k-mesh, 800 eV cutoff): 34 s on 16 vCPUs (AMD EPYC).", "r²SCAN+rVV10 single point (24 atoms, 4×4×4 k-mesh): 18 s on 16 vCPUs (AMD EPYC).", "Together these used 14 vCPU-minutes."]}}